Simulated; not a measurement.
{"series": "addition to dangling bonds, as the site's atoms change (reaction: GeH₂(g) → GeH₂*; crystal: Si; face: (001)-2×1; cover of the other sites: H; site: the two atoms of one dimer)", "what_changes": "the site's atoms", "about": "These values are gathered from the members' own records, and the series may have further members that aren't given here. A pair of members is compared in the methods that have both. The methods disagree on it if two put it in opposite orders, each by more than any stated margin, and it's otherwise too close to tell if one is within that margin. Signs are counted likewise. A percentage is null where the mean size is within the margin. Agreement between methods doesn't show that they're right.", "quantities": [{"quantity": "the reaction energy, in eV", "methods_and_checks": ["Plane-wave PAW DFT on slabs in the DFT code, with no zero-point terms. A learned potential proposed the structures, r²SCAN+rVV10 converged them, and any other method is a single point on those. This sort of step missed our check against measurements. Against the measured activation energy of acetylene's sticking on Si(001), with zero-point terms added and the lowest of our mechanisms, r²SCAN+rVV10 was 0.50 eV too low (311% of its size). On the same structures the error was 0.48 eV (302%) in HSE06-D3(BJ), 0.41 eV (255%) in rev-vdW-DF2, 0.01 eV (6%) in RPBE. An apparent activation energy of sticking is only a rough measure of the saddle's energy from the gas. RPBE has no dispersion term, so can put a state that dispersion binds, as it does a large adsorbed molecule, far too high. The methods' agreement is therefore also counted without it. A value “on a cluster” is a hybrid's on the slab, corrected to the named method on a cluster that is cut from it, and so isn't independent of that hybrid's."], "members": [{"member": "at the two atoms of one dimer (bare Ge and bare Ge)", "r²SCAN+rVV10": -2.84, "CCSD(T) on a cluster": -2.72, "HSE06-D3(BJ)": -2.78, "rev-vdW-DF2": -2.32, "RPBE": -1.9, "ωB97M-V": -2.54}, {"member": "at the two atoms of one dimer (bare Si and bare Si)", "r²SCAN+rVV10": -3.23, "CCSD(T) on a cluster": -2.99, "HSE06-D3(BJ)": -3.18, "rev-vdW-DF2": -2.78, "RPBE": -2.4, "ωB97M-V on a cluster": -2.91}], "agreement": {"margin": 0.03, "all methods but CCSD(T) on a cluster and RPBE and ωB97M-V on a cluster": {"on_each_member's_sign": {"agree": 2, "disagree": 0}, "on_each_pair's_order": {"agree": 1, "disagree": 0}}, "all methods": {"on_each_member's_sign": {"agree": 2, "disagree": 0}, "on_each_pair's_order": {"agree": 1, "disagree": 0}}, "HSE06-D3(BJ) against r²SCAN+rVV10": {"on_each_member's_sign": {"agree": 2, "disagree": 0}, "on_each_pair's_order": {"agree": 1, "disagree": 0}, "mean_difference": 0.055, "mean_absolute_difference_as_percent_of_the_mean_size": 1.8, "mean_absolute_difference_in_changes_between_members_as_percent_of_their_mean_size": 2.6}, "rev-vdW-DF2 against r²SCAN+rVV10": {"on_each_member's_sign": {"agree": 2, "disagree": 0}, "on_each_pair's_order": {"agree": 1, "disagree": 0}, "mean_difference": 0.485, "mean_absolute_difference_as_percent_of_the_mean_size": 16.0, "mean_absolute_difference_in_changes_between_members_as_percent_of_their_mean_size": 17.9}, "CCSD(T) on a cluster against r²SCAN+rVV10": {"on_each_member's_sign": {"agree": 2, "disagree": 0}, "on_each_pair's_order": {"agree": 1, "disagree": 0}, "mean_difference": 0.18, "mean_absolute_difference_as_percent_of_the_mean_size": 5.9, "mean_absolute_difference_in_changes_between_members_as_percent_of_their_mean_size": 30.8}, "RPBE against r²SCAN+rVV10": {"on_each_member's_sign": {"agree": 2, "disagree": 0}, "on_each_pair's_order": {"agree": 1, "disagree": 0}, "mean_difference": 0.885, "mean_absolute_difference_as_percent_of_the_mean_size": 29.2, "mean_absolute_difference_in_changes_between_members_as_percent_of_their_mean_size": 28.2}}}]}